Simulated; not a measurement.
{"property": "adsorption energy", "adsorbate": "F2", "adsorbate_name": "fluorine", "adsorbate_formula": "F2", "surface": "bare monoclinic HfO₂(-111)", "series": ["Adsorption of the halogens on bare monoclinic HfO₂(-111), changing the halogen", "Adsorption of fluorinating gases on bare monoclinic HfO₂(-111), changing the gas", "Adsorption of F2 on bare oxides, changing the oxide", "Adsorption of F2 on monoclinic HfO₂(-111), changing how the surface is ended"], "definition": "The energy of the slab with one adsorbate, less those of the relaxed clean slab and the free adsorbate, so that a negative one means binding. It has no zero-point, thermal or spin–orbit term.", "method": "Plane-wave PAW DFT, with a dipole correction and Gaussian smearing of 0.01 eV, extrapolated to none. r²SCAN+rVV10 relaxed the slabs at a cutoff of 570 eV with the Γ point. rev-vdW-DF2, RPBE-D3, HSE06-D3 and ωB97M-V are self-consistent single points on those structures, at 510 eV (570 for ωB97M-V). D3 is the dftd3 library's, with zero damping for RPBE and Becke–Johnson damping for HSE06. The free adsorbate is in a box, at Γ. The DFT code's cutoffs are the middle of a smooth edge, and its single points have its search for lower electronic states. The slab's runs have no spin, and that with the adsorbate was tested for a magnetic state.", "slab": "The slab was cut from the bulk crystal, with 3 trilayers, of which the lowest is held. Its back is bare and relaxed. Its cell has 72 O and 36 Hf, and one adsorbate on one side, which is 0.76 per nm².", "search": "The learned potential PET-MAD with D3 proposed poses from 80 starts and 24 further moves, and a second search proposed other sites for a product. DFT took a few steps in 9 trials, and went on to relax 7. The search was for the whole molecule, and didn't look for its reactions, whose products may lie much lower. Starts were put in contact, so a barrier may lie between the gas and a structure here.", "known_errors": "Against 25 measured energies of small molecules on bare MgO, TiO₂ and ZnO, r²SCAN+rVV10 passed our check. It missed them by 0.12 eV on average (20% of their mean), always binding too strongly, and changes between like cases by 0.08 eV (23%). The other methods' errors in the energies were 9% in rev-vdW-DF2, 17% in RPBE-D3, 24% in HSE06-D3 and 19% in ωB97M-V. None of those adsorbates split or took the slab's atoms, so this case counts as unchecked. In 76 adsorptions of molecules on silicon and, less often, its oxide and nitride, mostly weak ones, the mean differences from our values corrected to CCSD(T) were 8% (0.05 eV) for r²SCAN+rVV10, 10% for rev-vdW-DF2, 12% for ωB97M-V, 15% for RPBE-D3 and 17% for HSE06-D3. In 70 random cases, two searches that were at least as thorough as this one differed by over 0.05 eV in five (by up to 1.2 eV, or about 50%), and in a sixth only one of them found a minimum with the molecule whole. So a lower structure is missed in a few per cent or more. In 25 cases, 1.3 to 2 times the area moved the energy by 0.02 eV on average (1%), and 0.19 at most. In 27 cases on nine crystalline faces, a slab half as thick again moved it by 0.01 eV on average (1%) and 0.08 at most, but on rutile TiO₂(110) the thickness moved it by up to 0.3 eV (12%).", "outcome": "No start stayed whole when DFT relaxed it, even one that began with no bond to the surface, so there is no value for the whole adsorbate. The rest is for the lowest product of those starts or of the same at other sites, which needn't be the lowest that there is.", "energy_of_that_product_eV": {"r²SCAN+rVV10": -4.01, "rev-vdW-DF2": -3.62, "RPBE-D3": -3.19, "HSE06-D3": -3.64, "ωB97M-V": -3.87}, "agreement": "The 5 functionals agree on the sign. They span 0.82 eV, or 20% of r²SCAN+rVV10's value.", "in_r²SCAN+rVV10": {"geometry": {"about": "A bond here is a distance within 0.4 Å of the sum of two covalent radii, or 0.3 Å with H.", "binding": "It is split into 2 × F (bonded to the surface's Hf). Within the adsorbate 1 F–F bond opened. Within the slab 2 Hf–O bonds opened and 1 O–O bond formed.", "bonds_to_the_surface": {"adsorbate F to surface Hf (which had bonds to 6 O)": {"ang": [2.05, 2.05, 2.69], "bond_index_ICOBI": [0.53, 0.52, 0.11]}, "adsorbate F to surface Hf (which had bonds to 7 O)": {"ang": [2.46, 2.67], "bond_index_ICOBI": [0.19, 0.11]}}, "height_of_its_lowest_F_over_the_outermost_O_ang": 0.15, "largest_move_in_the_slab_but_for_H_ang": {"O": 1.21}, "shortest_distance_to_its_periodic_images_ang": 7.97}, "rVV10's_term_within_the_whole_eV": -0.2, "bader_charges_e": {"net_on_the_adsorbate's_atoms": -1.54, "at_its_closest_bonds_before_and_after": {"surface Hf (which had bonds to 7 O)": [2.69, 2.68], "adsorbate F": [0.0, -0.78], "surface Hf (which had bonds to 6 O)": [2.69, 2.74]}}, "dipole_of_the_free_adsorbate_debye": 0.0, "shift_of_the_vacuum_level_on_adsorption_eV": 0.27, "other_relaxed_structures": [{"binding": "It is split into 2 × F (bonded to the surface's Hf). Within the adsorbate 1 F–F bond opened. Within the slab 2 Hf–O bonds opened and 1 O–O bond formed.", "energy_from_the_same_zero_eV": -3.89}], "structure": {"about": "In Å, from the slab's nearest atom, with z along the outward normal.", "cell_ang": [[11.87, 0.0, 0.0], [-4.945, 11.033, 0.0], [0.0, 0.0, 26.0]], "adsorbate": ["F 0.56 1.22 1.55", "F 1.07 -3.19 1.56"], "nearest_atoms_of_the_slab": ["Hf 0.00 0.00 0.00", "Hf 2.44 -2.51 0.19", "O 0.90 -4.98 0.13", "Hf -0.81 -3.71 0.06", "O 2.05 -0.55 0.57", "O 0.36 -2.06 -0.58", "O 1.27 1.47 -0.88", "O -1.23 1.75 -0.25", "Hf 0.22 3.25 -0.14", "O 2.05 3.31 0.81", "Hf 3.02 1.37 0.48", "O 3.57 -4.33 0.56", "O -1.93 -3.09 1.48", "O -0.82 3.99 1.38", "O -1.94 -0.56 0.46", "Hf 2.63 -6.23 0.49", "O 2.46 -2.91 -1.79", "O 0.79 -6.03 -0.89", "O 4.44 -2.00 0.18"]}}, "orbital_levels_from_the_vacuum_eV": {"about": "A thin slab's edges differ from a thick crystal's, and may be those of either face. An empty level within 1.2 eV of the vacuum is left out.", "r²SCAN+rVV10": {"clean_slab_over_the_whole_zone": {"highest_filled": -6.84, "lowest_empty": -2.36}, "free_adsorbate": {"highest_filled": -9.88, "lowest_empty": -5.14}, "clean_slab_on_the_mesh": {"highest_filled": -6.86, "lowest_empty": -2.3}, "with_the_adsorbate_on_the_mesh": {"highest_filled": -7.13, "lowest_empty": -3.08, "shares_of_those_on_the_adsorbate": [0.0, 0.03]}}, "HSE06": {"clean_slab_over_the_whole_zone": {"highest_filled": -7.52, "lowest_empty": -1.91}, "free_adsorbate": {"highest_filled": -11.32, "lowest_empty": -4.13}, "with_the_adsorbate_on_the_mesh": {"highest_filled": -7.83, "lowest_empty": -2.48, "shares_of_those_on_the_adsorbate": [0.0, 0.03]}}}, "runs_below": "They are those on the slab with its adsorbate, and any that ran out of memory. The references' had like inputs, and are left out with their warnings. The first steps were stopped after six on purpose, which the DFT code can call a failure.", "run_times": ["search for poses with the learned potential PET-MAD-S 1.6.0 and D3 (110 atoms): 992 s on 16 vCPUs (AMD EPYC).", "r²SCAN+rVV10 first steps from several poses in the DFT code, 3 runs (110 atoms): 103 to 567 s each on 8 vCPUs (AMD EPYC, Intel Xeon).", "r²SCAN+rVV10 relaxation, 6 runs (110 atoms): 55 to 507 s each on 8 vCPUs (AMD EPYC, Intel Xeon).", "relaxations with a learned potential, and not DFT (110 atoms): 17 s on one shared H100.", "r²SCAN+rVV10 single point, 2 runs (110 atoms): 366 to 368 s each on 8 vCPUs (AMD EPYC).", "rev-vdW-DF2 and RPBE single points (110 atoms): 61 s on 8 vCPUs (AMD EPYC).", "HSE06 single point (110 atoms): 21 s on one H200.", "ωB97M-V single point (110 atoms): 33 s on one H200."]}